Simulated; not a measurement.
{"formula": "Ni3P", "space_group": "I-4", "property": "optical response and colour of a metal", "method": {"name": "r²SCAN", "program": "dft", "known_error": "In our tests on 21 metals, its reflectance near 633 nm missed the measured one by 4 percentage points in the median, but by 19 to 28 in copper, TiN and AuAl₂, and in an earlier test by 38 in VN."}, "notes": ["The spectrum is that of independent particles, without local fields or spin–orbit coupling. The free electrons' damping isn't calculated, but taken as 0.1 eV. The transitions between bands are smeared by 0.1 eV, and their lifetimes, which would smooth peaks and dips, are left out.", "A reflectance is a flat surface's at normal incidence, and the colour is that of its mirror reflection in daylight. They and ε are means over polarisations. The film is free-standing and has that mean ε, and the sunlight is AM1.5G. The sphere is far smaller than the wavelength, and a value for a range is a mean over photon energy.", "The lowest plasmon is taken as the first energy at which ε₁ rises through zero with an ε₂ under 2, or under 5 if that zero is sharp. The strongest peak of energy loss can lie far higher. Over 8 eV ε₁ often grazes zero, so the plasmon can be many eV wide, and another zero could have counted. Its energy hasn't been tested against measurement."], "values": {"unscreened_plasma_energy_of_free_electrons_eV": 2.69, "least_unscreened_plasma_energy_over_polarisations_eV": 2.17, "polarisation_of_plasmon_and_onset": "along c", "lowest_plasmon_eV": 21.23, "interband_onset_eV": null, "reflectance_percent": {"450 nm": 47, "550 nm": 54, "633 nm": 54, "650 nm": 55}, "permittivity_at_633_nm": {"ε1": -1.3, "ε2": 19}, "interband_ε2": {"0.5 eV": 78, "0.75 eV": 50, "1 eV": 36, "1.25 eV": 27, "1.5 eV": 26, "2 eV": 19, "3 eV": 11, "5 eV": 7.3}, "plasmonic_quality_−ε1/ε2_at_633_nm": 0.07, "colour_CIELAB": {"L*": 78, "a*": -2, "b*": 6, "C*": 6}, "sunlight_absorbed_by_an_opaque_piece_percent": 43, "daylight_through_a_10_nm_film_percent": 26, "width_of_hyperbolic_range_eV": 0.0, "absorption_of_a_small_sphere_in_water_um2_per_um3": {"400 to 700 nm": 18, "700 to 1350 nm": 5.4}, "mean_interband_ε2_from_800_to_2500_nm": 40}, "structure": {"cell": {"a": 8.866, "c": 4.328}, "sites": [["Ni", "8g", 0.0327, 0.1344, 0.2264], ["Ni", "8g", 0.0768, 0.6118, 0.0084], ["Ni", "8g", 0.1675, 0.7204, 0.4953], ["P", "8g", 0.0487, 0.2149, 0.7309]], "relaxed_in": "r²SCAN", "starting_structure": "a measured one from the Crystallography Open Database"}, "ground_state": {"method": "r²SCAN", "program": "dft", "energy_above_hull_meV_per_atom": 0, "magnetic_order": "none"}, "notes_on_the_results": {"notes": ["The free electrons' plasma energy is 2.69 eV (2.2 across c and 3.5 along c). The plasmon is given for light polarised along c, where the crystal conducts best. That polarisation's ε₁ first rises through zero at 2.87 eV, but with an ε₂ of 11 that is too damped to count as a plasmon. The lowest zero that is sharp, or has little loss, is the plasmon at 21.23 eV.", "For light polarised along c, the ε₂ of the transitions between bands is already over 1 at 0.3 eV, the lowest energy that is looked at, so no onset is given. A clear window, in which it stays under 1 just above the plasmon, is looked for only where the plasmon lies under 5 eV.", "The absorption of a small sphere of it in water has no strong, clear peak between 0.5 and 5 eV, but rises to 57 μm² per μm³ by 5 eV. The sphere's plasmon needs ε₁ near −3.5 and a small ε₂.", "From 2.87 eV to 3.18 eV, ε₁ is negative for one polarisation and positive for another, and that is the widest of several such stretches. But to count as hyperbolic it has to be larger in size than ε₂ in both, and no such range is 0.05 eV wide. Within that stretch it comes nearest at 2.92 eV, where ε is −0.44 + 11i across c and 0.40 + 11i along c."]}, "run_times": {"this_property": ["r²SCAN single point with independent-particle optics (16 atoms, 375 k-points, 117 empty bands): 52 min on 4 vCPUs (AMD EPYC)."]}}